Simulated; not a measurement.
{"formula": "MgAu2Al", "space_group": "Fm-3m", "property": "relaxed structure and formation energy", "method": {"name": "r²SCAN", "program": "our DFT code", "known_error": "On alloys and other crystals with few anions or none in our tests, it missed measured formation enthalpies by 0.05 eV per atom and volumes by 1.5% on average. Its competing phases and elements may have used any of our builds. Put on one zero, their energies agreed within 0.13 meV per atom in nine of ten, but about one magnetic run in fifty ended in another state."}, "notes": ["A learned potential took the relaxation's first steps, and DFT finished it. No distortion of lower symmetry was looked for, except any that an order of spins or orbitals brings, so the crystal may be unstable against one.", "The values with spin–orbit coupling rest on a further run, with no atom moved. All the others leave it out. In our tests on six compounds, our DFT code and VASP differed by 0.01 eV per atom on average in the coupling's effect on the formation energy.", "The hull is built from a list of measured and predicted phases of these elements, in the same method. Most of those were relaxed by a learned potential and then loosely by DFT, which in a few left the potential's cell as it was.", "In our tests the cohesive energies of 22 transition metals missed by 0.4 eV per atom on average, and a compound carries its elements' errors in proportion.", "The states at the Fermi level are averaged over about 0.1 eV.", "The formation energy is relative to hcp Mg, fcc Au and fcc Al.", "The relaxed crystal is itself among the listed phases, one from the Materials Project."], "caution": "Some of these results are doubtful; see the notes after them.", "values": {"formation_energy_eV_per_atom": -0.485, "energy_above_hull_meV_per_atom": 47, "cohesive_energy_eV_per_atom": 3.52, "band_gap_eV": 0.0, "states_at_fermi_level_per_eV_per_atom": 0.25, "unenhanced_sommerfeld_coefficient_mJ_per_K2_per_mol_of_atoms": 0.59, "density_g_per_cm3": 11.1, "volume_Å3_per_atom": 16.66, "magnetic_order": "none", "formation_energy_with_spin_orbit_eV_per_atom": -0.5, "band_gap_with_spin_orbit_eV": 0.0, "states_at_fermi_level_with_spin_orbit_per_eV_per_atom": 0.25, "dimensions_of_bonding": 3, "is_polar": false, "nearest_neighbours_Å": {"Au–Al": 2.79, "Mg–Au": 2.79}, "neighbours": {"Mg": "8 Au at 2.79 Å and 6 Al at 3.22 Å", "Au": "4 Al at 2.79 Å, 4 Mg at 2.79 Å and 6 Au at 3.22 Å", "Al": "8 Au at 2.79 Å and 6 Mg at 3.22 Å"}, "lowest_mixture_of_other_formulas": [{"formula": "MgAu", "space_group": "Pm-3m", "share_of_atoms": 0.357, "formation_energy_eV_per_atom": -0.61, "structure_is_from": "the Materials Project"}, {"formula": "AuAl2", "space_group": "Fm-3m", "share_of_atoms": 0.321, "formation_energy_eV_per_atom": -0.483, "structure_is_from": "the Materials Project"}, {"formula": "Mg2Au6Al", "space_group": "P4_2/mnm", "share_of_atoms": 0.321, "formation_energy_eV_per_atom": -0.443, "structure_is_from": "Alexandria"}], "energy_above_that_mixture_meV_per_atom": 30}, "structure": {"cell": {"a": 6.435}, "sites": [["Mg", "4a", 0, 0, 0], ["Au", "8c", 0.25, 0.25, 0.25], ["Al", "4b", 0.5, 0.5, 0.5]], "relaxed_in": "r²SCAN", "before_relaxation": {"source": "a calculated one from the Materials Project", "space_group": "Fm-3m", "cell": {"a": 6.438}, "sites": [["Mg", "4a", 0, 0, 0], ["Au", "8c", 0.25, 0.25, 0.25], ["Al", "4b", 0.5, 0.5, 0.5]]}}, "notes_on_the_results": {"notes": ["The crystal lies 47 meV per atom above another structure of this formula, one built by analogy with a form of MgAu₂Ga, in space group P6_3/mmc. That structure has a formation energy of −0.532 eV per atom and 17.9 Å³ per atom, and is listed with 8 atoms in its primitive cell. On its own mesh of k-points, that structure's gap is zero in r²SCAN.", "No lower state came from starting with parallel spins."]}, "run_times": {"relaxation_and_ground_state": ["The learned potential PET-MAD, first guess at the structure, which DFT may not use (4 atoms): 10 s on 4 vCPUs (Intel Xeon).", "Our DFT code, r²SCAN single point, 4 runs (4 atoms): from 3 s (8×8×8 k-mesh, spin-polarised, light settings) to 7 s (8×8×8 k-mesh, light settings) on 4 vCPUs (Intel Xeon), summing to 18 s.", "Our DFT code, r²SCAN relaxation, 2 runs (4 atoms, 5 steps): 5 s (8×8×8 k-mesh) and 11 s (15×15×15 k-mesh) on 4 vCPUs (Intel Xeon).", "Our DFT code, r²SCAN single point with band energies (4 atoms, 9×9×9 k-mesh, bands at 132 k-points): 6 s on 4 vCPUs (Intel Xeon).", "Our DFT code, r²SCAN single point with density of states (4 atoms, 13×13×13 k-mesh): 8 s on 4 vCPUs (Intel Xeon).", "Our DFT code, r²SCAN+SOC single point with density of states (4 atoms, 13×13×13 k-mesh): 8 s on 16 vCPUs (Intel Xeon).", "Together these used 6.0 vCPU-minutes."]}}